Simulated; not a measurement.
{"formula": "La2Ir3Sb4", "space_group": "Pnma", "property": "surface energy and work function", "of": {"face": "(0 0 1)", "terminations": ["La, with IrSb2 at 0.34 Å beneath it as cut", "Sb, with IrSb at 1.20 Å beneath it as cut"]}, "method": {"name": "r²SCAN on a slab", "program": "dft", "known_error": "In our r²SCAN tests, work functions were 0.2 eV too low on average and up to 0.7 (37 faces of 16 crystals), and five elements' mean surface energies within 21% of measurement; compounds' are untested."}, "notes": ["The surface stress is rough: in our test on one face of a metal, it went from 0.8 to 1.9 N/m with the mesh and the thickness.", "The slab's two sides differ, so its energy and stress are their means, and any pair of numbers is in the order of the terminations.", "The slab is bare and stoichiometric. A learned potential (PET-OMat) chose its cut and starting positions, from which r²SCAN relaxed it, with its middle held. A reconstruction may have been missed, and no other thickness was tried.", "The values leave out spin–orbit coupling."], "caution": "Some of these results are doubtful; see the notes after them.", "values": {"mean_surface_energy_J_per_m2": 1.1, "work_function_eV": [3.84, 4.04], "mean_tensile_surface_stress_averaged_over_directions_N_per_m": 0.5, "outer_atoms_move_out_from_slab_middle_A": [{"La": -0.22}, {"Sb": -0.15}]}, "structure": {"cell": {"a": 16.373, "b": 4.622, "c": 11.043}, "sites": [["La", "4c", 0.005, 0.25, 0.2483], ["La", "4c", 0.2497, 0.25, 0.0868], ["Ir", "4c", 0.0565, 0.25, 0.9657], ["Ir", "4c", 0.0916, 0.25, 0.5562], ["Ir", "4c", 0.3193, 0.25, 0.7773], ["Sb", "4c", 0.1517, 0.25, 0.7746], ["Sb", "4c", 0.2066, 0.25, 0.3846], ["Sb", "4c", 0.3963, 0.25, 0.5624], ["Sb", "4c", 0.4319, 0.25, 0.9493]], "relaxed_in": "r²SCAN", "starting_structure": "a calculated one from the Materials Project", "slab": {"atoms": 36, "thickness_A": 11.0, "surface_cell": {"a": 4.62, "b": 16.37, "gamma": 90.0}}}, "ground_state": {"method": "r²SCAN", "program": "dft", "energy_above_hull_meV_per_atom": 0, "magnetic_order": "none"}, "notes_on_the_results": {"notes": ["The final run, on a finer mesh than the relaxation's, leaves forces of up to 0.11 eV/Å, so the moves are rough.", "The cut breaks 15.9 La–Sb (3.29 to 3.87 Å), 11.9 La–Ir (3.23 to 3.68 Å) and 6.6 Ir–Sb (2.60 to 2.69 Å) bonds per nm², for the two new faces together.", "Another cut of this face gives 1.14 J/m²."]}, "run_times": {"this_property": ["The learned potential PET-OMat, first guess at the structure, which DFT may not use (36 atoms): 14 s on 4 vCPUs (AMD EPYC).", "The learned potential PET-OMat, screening and relaxations of candidate slabs, 3 runs (at most 112 atoms): from 2.0 min (1 face) to 13 min (12 faces) on 16 vCPUs (AMD EPYC), summing to 17 min.", "r²SCAN relaxation in a fixed cell, 6 runs (cell with vacuum): from 66 s (36 atoms, 24 k-points, 7 steps) to 10 min (72 atoms, 16 k-points, 8 steps) on 16 vCPUs, summing to 22 min.", "r²SCAN single point, 9 runs: from 1.7 min (36 atoms, 60 k-points, cell with vacuum) to 5.2 min (72 atoms, 36 k-points, cell with vacuum) on 16 vCPUs (Intel Xeon), summing to 26 min.", "Together these used 17 vCPU-hours.", "These runs were for 6 cuts of its faces together."]}}